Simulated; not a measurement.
{"formula": "ScIn2AlO6", "space_group": "R3", "property": "spin–orbit splittings at the band edges", "method": {"name": "r²SCAN with spin–orbit coupling", "program": "dft", "known_error": "In our tests on 11 semiconductors with no atom heavier than tellurium, r²SCAN's split-off energies were typically 5% under the measured ones (in Carrier and Wei, arXiv:cond-mat/0403409), while its gaps are usually too narrow, and its spin splittings have had only one test against measurement (Sakano et al., arXiv:1205.3005)."}, "notes": ["The bands, and so the gap, were made self-consistent with spin–orbit coupling, with no atom moved.", "Coordinates of k are in the reciprocal axes of the conventional cell.", "The remaining notes are on the crystal's structure and ground state.", "The gap in r²SCAN is typically 20 to 30% too narrow, by our tests."], "values": {"r²SCAN_gap_without_the_coupling_eV": 3.27, "r²SCAN_gap_with_the_coupling_eV": 3.27, "valence_top_at": "near k = (0, 0, 0.25)", "conduction_bottom_at": "Γ", "valence_spin_splitting_meV": 2, "conduction_spin_splitting_meV": 0, "conduction_spin_splitting_coefficient_α_eV_Å": "under 0.05"}, "structure": {"cell": {"a": 5.272, "c": 13.995}, "sites": [["Sc", "3a", 0, 0, 0], ["In", "3a", 0, 0, 0.2148], ["In", "3a", 0, 0, 0.7201], ["Al", "3a", 0, 0, 0.5057], ["O", "9b", 0.0264, 0.7275, 0.5977], ["O", "9b", 0.0462, 0.3337, 0.1044]], "relaxed_in": "r²SCAN", "starting_structure": "a calculated one from the Alexandria database"}, "ground_state": {"method": "r²SCAN", "program": "dft", "energy_above_hull_meV_per_atom": 64, "magnetic_order": "none"}, "notes_on_the_results": {"notes": ["Without the coupling, neither edge is a threefold level that lies clear of the other bands, so no split-off energy is given.", "Spins at the valence edge: the band's two branches lie 2.0 meV apart. The edge lies 0.112 Å⁻¹ from Γ, where time reversal makes them meet, and 1.3 meV higher than the band there. At Γ the level is fourfold, or nearly, so no one linear coefficient describes it.", "Spins at the conduction edge: the band's two branches lie within 1 meV of each other. Near Γ they have no splitting that is linear in k, or one with a coefficient under 0.05 eV Å."]}, "run_times": {"this_property": ["r²SCAN+SOC single point with band energies (10 atoms, 98 k-points, with a search for the band edges over many further k-points): 15 s on 16 vCPUs (AMD EPYC)."]}}